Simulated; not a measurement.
{"formula": "K2ZnCr4O14·2H2O", "space_group": "P-1", "property": "large polarons", "method": {"name": "r²SCAN, by Fröhlich's model and Feynman's solution of it, from the band masses, the Born charges and the vibrations at Γ", "program": "dft", "known_error": "In our tests on six simple semiconductors and halides, the electrons' coupling lay within 20% of the value that follows from measurements in five (listed by Devreese, arXiv:cond-mat/0004497) and was half of it in CuCl (whose measured phonon we took from memory), and holes, edges of d or f bands and compounds of Pb, Bi or Po weren't tested."}, "notes": ["Masses are in electron masses, at the polar phonons' energy from each band edge, and α is the Fröhlich coupling. The model leaves out short-range forces, which can trap a carrier whatever its α.", "Here k is in the reciprocal vectors of the cell that is given.", "The remaining notes are on the crystal's structure and ground state.", "In a chromate or an alkali metal's vanadate, the gap in r²SCAN can be too wide, as four were by 15 to 23% in our tests."], "values": {"electron_frohlich_coupling": 10.1, "electron_polaron_binding_meV": null, "electron_polaron_mass_m_e": null, "hole_frohlich_coupling": null, "hole_polaron_binding_meV": null, "hole_polaron_mass_m_e": null, "mean_longitudinal_polar_phonon_meV": 38}, "structure": {"cell": {"a": 6.731, "b": 7.709, "c": 7.868, "alpha": 88.41, "beta": 80.95, "gamma": 64.11}, "sites": [["K", "2i", 0.2953, 0.2568, 0.3266], ["Zn", "1a", 0, 0, 0], ["Cr", "2i", 0.2552, 0.7972, 0.3388], ["Cr", "2i", 0.2776, 0.4964, 0.8408], ["O", "2i", 0.0291, 0.788, 0.4264], ["O", "2i", 0.151, 0.478, 0.6924], ["O", "2i", 0.166, 0.7132, 0.9259], ["O", "2i", 0.2045, 0.9516, 0.1863], ["O", "2i", 0.2426, 0.0475, 0.8323], ["O", "2i", 0.2815, 0.3407, 0.9831], ["O", "2i", 0.37, 0.8565, 0.4748], ["O", "2i", 0.4418, 0.5628, 0.2516], ["H", "2i", 0.1813, 0.0995, 0.7276], ["H", "2i", 0.2595, 0.1525, 0.8872]], "relaxed_in": "r²SCAN", "starting_structure": "a measured one from the Crystallography Open Database"}, "ground_state": {"method": "r²SCAN", "program": "dft", "energy_above_hull_meV_per_atom": 0, "magnetic_order": "none"}, "notes_on_the_results": {"notes": ["ε∞ is 3.00 and ε₀ is 6.54, and 1/ε∞ − 1/ε₀, as a mean over directions, is 0.180. The longitudinal polar modes that screen most lie between 12 and 129 meV. One mean stands for them only roughly.", "Electrons, at the zone-boundary point k = (0, 0, 0.5): the conductivity mass is 5.5, and α uses ⟨√m⟩² = 7.1. Summed over the polar modes, α is 10.09, and with a mean phonon of 38 meV the length √(ħ/2mω) is 3.8 Å. The polaron is bound by 518 meV, and its mass is 2000. With the band's anisotropy, the coupling is taken to add to the polaron's mass as α = 12.72 would in a round band. By direction and band, the masses run from about 3.5 to 51 or more, so one mass stands for them only roughly. The polaron's binding and mass count as no value, since so strongly coupled a carrier may well trap itself and hop, which a large polaron's model doesn't describe.", "Holes, at the zone-boundary point k = (0.5, 0.5, 0.5): the conductivity mass is 6.8, and α uses ⟨√m⟩² = 8.1. Summed over the polar modes, α is 10.81, and with a mean phonon of 38 meV the length √(ħ/2mω) is 3.5 Å. The polaron is bound by 586 meV, and its mass is 1700. By direction and band, the masses run from about 4.7 to 18 or more, so one mass stands for them only roughly. The polaron's binding and mass are unsure, since so strongly coupled a carrier may well trap itself and hop, which a large polaron's model doesn't describe. None of these numbers for the holes counts as a value, since in r²SCAN another valley at the zone-boundary point k = (0.5, 0, 0), or a flat stretch of the band, lies within 0.05 eV of their edge, and the model leaves that out."]}, "run_times": {"this_property": ["r²SCAN DFPT Γ-point phonons, permittivity and Born charges with their ground state (27 atoms, 48 k-points, further k-points of its own for the field's response): 66 s on 16 vCPUs (AMD EPYC).", "r²SCAN single point with band energies, 5 runs (27 atoms, 36 k-points): from 7 s (bands at 22 k-points) to 23 s (bands at 189 k-points) on 16 vCPUs, summing to 61 s.", "Together these used 34 vCPU-minutes."]}}